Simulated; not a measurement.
{"formula": "Ti2TaCu", "space_group": "P4/mmm", "property": "optical response and colour of a metal", "method": {"name": "r²SCAN", "program": "dft", "known_error": "In our tests on 21 metals, its reflectance near 633 nm missed the measured one by 4 percentage points in the median, but by 19 to 28 in copper, TiN and AuAl₂, and in an earlier test by 38 in VN."}, "notes": ["The spectrum is that of independent particles, without local fields or spin–orbit coupling. The free electrons' damping isn't calculated, but taken as 0.1 eV. The transitions between bands are smeared by 0.1 eV, and their lifetimes, which would smooth peaks and dips, are left out.", "A reflectance is a flat surface's at normal incidence, and the colour is that of its mirror reflection in daylight. They and ε are means over polarisations. The film is free-standing and has that mean ε, and the sunlight is AM1.5G. The sphere is far smaller than the wavelength, and a value for a range is a mean over photon energy. The dip is the lowest clear local minimum from 390 to 750 nm, and its place is only rough.", "r²SCAN puts the filled d bands of Cu too high, so any transitions from them begin too low, in a true metal by some tenths of an eV.", "The lowest plasmon is taken as the first energy at which ε₁ rises through zero with an ε₂ under 2, or under 5 if that zero is sharp. The strongest peak of energy loss can lie far higher. Over 8 eV ε₁ often grazes zero, so the plasmon can be many eV wide, and another zero could have counted. Its energy hasn't been tested against measurement."], "caution": "The crystal's structure or ground state is in some doubt; see the notes after the results.", "structure": {"cell": {"a": 2.887, "c": 7.696}, "sites": [["Ti", "2g", 0, 0, 0.272], ["Ta", "1c", 0.5, 0.5, 0], ["Cu", "1d", 0.5, 0.5, 0.5]], "relaxed_in": "r²SCAN", "starting_structure": "a calculated one from the Alexandria database"}, "values": {"unscreened_plasma_energy_of_free_electrons_eV": 3.77, "least_unscreened_plasma_energy_over_polarisations_eV": 3.06, "polarisation_of_plasmon_and_onset": "across c", "lowest_plasmon_eV": 17.78, "interband_onset_eV": null, "reflectance_percent": {"450 nm": 52, "550 nm": 54, "633 nm": 64, "650 nm": 65}, "permittivity_at_633_nm": {"ε1": -9.5, "ε2": 21}, "dip_in_reflectance": {"wavelength_nm": 480, "reflectance_percent": 49}, "interband_ε2": {"0.5 eV": 77, "0.75 eV": 50, "1 eV": 41, "1.25 eV": 39, "1.5 eV": 36, "2 eV": 20, "3 eV": 14, "5 eV": 13}, "plasmonic_quality_−ε1/ε2_at_633_nm": 0.45, "colour_CIELAB": {"L*": 79, "a*": 6, "b*": 4, "C*": 8}, "sunlight_absorbed_by_an_opaque_piece_percent": 38, "daylight_through_a_10_nm_film_percent": 26, "width_of_hyperbolic_range_eV": 0.0, "absorption_of_a_small_sphere_in_water_um2_per_um3": {"400 to 700 nm": 16, "700 to 1350 nm": 3.9}, "mean_interband_ε2_from_800_to_2500_nm": 45}, "ground_state": {"method": "r²SCAN", "program": "dft", "energy_above_hull_meV_per_atom": 76, "magnetic_order": "none"}, "notes_on_the_results": {"notes": ["The free electrons' plasma energy is 3.77 eV (4.1 across c and 3.1 along c). The plasmon is given for light polarised across c, where the crystal conducts best. That polarisation's ε₁ first rises through zero at 0.77 eV, but with an ε₂ of 47 that is too damped to count as a plasmon. The lowest zero that is sharp, or has little loss, is the plasmon at 17.78 eV.", "Up to 8 eV, the mean ε₂ of the transitions between bands has a local peak of 16 at 4.7 eV. For light polarised across c, the ε₂ of the transitions between bands is already over 1 at 0.3 eV, the lowest energy that is looked at, so no onset is given. A clear window, in which it stays under 1 just above the plasmon, is looked for only where the plasmon lies under 5 eV.", "At 633 nm, depending on the polarisation, it reflects 65% across c and 63% along c, a contrast of 3 points by the unrounded values.", "The absorption of a small sphere of it in water has no strong, clear peak between 0.5 and 5 eV, but rises to 41 μm² per μm³ by 5 eV. The sphere's plasmon needs ε₁ near −3.5 and a small ε₂.", "From 0.78 eV to 1.34 eV, ε₁ is negative for one polarisation and positive for another, and that is the widest of several such stretches. But to count as hyperbolic it has to be larger in size than ε₂ in both, and no such range is 0.05 eV wide. Within that stretch it comes nearest at 1.08 eV, where ε is 7.4 + 44i across c and −17 + 34i along c.", "The remaining notes are on the crystal's structure and ground state.", "The crystal's relaxation moved far from the starting structure."]}, "run_times": {"this_property": ["r²SCAN single point with independent-particle optics (4 atoms, 968 k-points, 484-point k-mesh for the optics, 65 bands, k·p interpolation between the k-points): 26 s on 4 vCPUs (Intel Xeon)."]}}